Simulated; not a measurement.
{"formula": "Hf2Pt9Au", "space_group": "P4/mmm", "property": "Bader charges", "method": {"name": "r²SCAN, with Bader's analysis of the density", "program": "our DFT code", "known_error": "In our tests on over 100 crystals, our DFT code's and VASP's mean charges of an element differed by 0.01 e in the median, and by about 0.3 e at most, in perchlorates, where our DFT code's match a calculation with all the electrons."}, "notes": ["Sites are numbered by element in the order of the structure's list, and are given only where an element's atoms differ by 0.05 e or more.", "A Bader charge is not an oxidation state: in a salt it's usually smaller, and in an alloy it also counts how the atoms share the space.", "Our own script averages the atoms' charges, and gives any maximum of the density on a bond between two like atoms of a non-metal or metalloid to those atoms.", "Electrons between the atoms, as in an electride, count as an atom's unless the density has a maximum there.", "The values leave out spin–orbit coupling."], "values": {"mean_charges_e": {"Hf": 2.0, "Pt": -0.44, "Au": -0.01}, "charges_of_unlike_sites_e": {"Pt1": -0.09, "Pt2": -0.61, "Pt3": -0.59, "Pt4": -0.38}, "mean_basin_volumes_Å3": {"Hf": 11.2, "Pt": 17.0, "Au": 16.3}}, "structure": {"cell": {"a": 3.985, "c": 12.095}, "sites": [["Hf", "2g", 0, 0, 0.3294], ["Pt", "1c", 0.5, 0.5, 0], ["Pt", "2e", 0, 0.5, 0.5], ["Pt", "2h", 0.5, 0.5, 0.3359], ["Pt", "4i", 0, 0.5, 0.1718], ["Au", "1a", 0, 0, 0]], "relaxed_in": "r²SCAN", "starting_structure": "a calculated one from the Alexandria database"}, "ground_state": {"method": "r²SCAN", "program": "our DFT code", "energy_above_hull_meV_per_atom": 11, "magnetic_order": "none"}, "run_times": {"this_property": ["Our DFT code, r²SCAN single point with Bader charges (12 atoms, 486 k-points): 45 s on 4 vCPUs (AMD EPYC)."]}}